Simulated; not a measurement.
{"formula": "Sc3Ni", "space_group": "Pnma", "property": "optical response and colour of a metal", "method": {"name": "r²SCAN", "program": "dft", "known_error": "In our tests on 21 metals, its reflectance near 633 nm missed the measured one by 4 percentage points in the median, but by 19 to 28 in copper, TiN and AuAl₂, and in an earlier test by 38 in VN."}, "notes": ["The spectrum is that of independent particles, without local fields or spin–orbit coupling. The free electrons' damping isn't calculated, but taken as 0.1 eV. The transitions between bands are smeared by 0.1 eV, and their lifetimes, which would smooth peaks and dips, are left out.", "A reflectance is a flat surface's at normal incidence, and the colour is that of its mirror reflection in daylight. They and ε are means over polarisations. The film is free-standing and has that mean ε, and the sunlight is AM1.5G. The sphere is far smaller than the wavelength, and a value for a range is a mean over photon energy.", "The lowest plasmon is taken as the first energy at which ε₁ rises through zero with an ε₂ under 2, or under 5 if that zero is sharp. The strongest peak of energy loss can lie far higher. Over 8 eV ε₁ often grazes zero, so the plasmon can be many eV wide, and another zero could have counted. Its energy hasn't been tested against measurement."], "structure": {"cell": {"a": 6.279, "b": 8.861, "c": 5.899}, "sites": [["Sc", "4c", 0.0326, 0.25, 0.122], ["Sc", "8d", 0.183, 0.0614, 0.6881], ["Ni", "4c", 0.4069, 0.25, 0.9626]], "relaxed_in": "r²SCAN", "starting_structure": "a calculated one from the Alexandria database"}, "values": {"unscreened_plasma_energy_of_free_electrons_eV": 1.97, "least_unscreened_plasma_energy_over_polarisations_eV": 1.73, "polarisation_of_plasmon_and_onset": "along c", "lowest_plasmon_eV": 13.19, "interband_onset_eV": null, "reflectance_percent": {"450 nm": 49, "550 nm": 51, "633 nm": 54, "650 nm": 54}, "permittivity_at_633_nm": {"ε1": -0.5, "ε2": 20}, "interband_ε2": {"0.5 eV": 41, "0.75 eV": 30, "1 eV": 28, "1.25 eV": 28, "1.5 eV": 25, "2 eV": 19, "3 eV": 13, "5 eV": 4.3}, "plasmonic_quality_−ε1/ε2_at_633_nm": 0.03, "colour_CIELAB": {"L*": 77, "a*": 1, "b*": 2, "C*": 2}, "sunlight_absorbed_by_an_opaque_piece_percent": 46, "daylight_through_a_10_nm_film_percent": 26, "width_of_hyperbolic_range_eV": 0.0, "absorption_of_a_small_sphere_in_water_um2_per_um3": {"400 to 700 nm": 17, "700 to 1350 nm": 5.0}, "mean_interband_ε2_from_800_to_2500_nm": 29}, "ground_state": {"method": "r²SCAN", "program": "dft", "energy_above_hull_meV_per_atom": 0, "magnetic_order": "none"}, "notes_on_the_results": {"notes": ["The free electrons' plasma energy is 1.97 eV (2.1 along a, 1.7 along b and 2.1 along c). The plasmon is given for light polarised along c, where the crystal conducts best. That polarisation's ε₁ first rises through zero at 0.53 eV, but with an ε₂ of 41 that is too damped to count as a plasmon. The lowest zero that is sharp, or has little loss, is the plasmon at 13.19 eV.", "For light polarised along c, the ε₂ of the transitions between bands is already over 1 at 0.3 eV, the lowest energy that is looked at, so no onset is given. A clear window, in which it stays under 1 just above the plasmon, is looked for only where the plasmon lies under 5 eV.", "At 633 nm, by axis, ε is −2.1 + 24i along a, −1.5 + 16i along b and 2.2 + 19i along c. Depending on the polarisation, it reflects 58% along a, 52% along b and 51% along c, a contrast of 7 points.", "Between 0.5 and 5 eV, a small sphere of it in water absorbs with its most prominent peak at 4.88 eV, where its cross-section for each volume is 113 μm² per μm³ and ε is −2.2 + 3.9i for the polarisation that absorbs most. The sphere's plasmon needs ε₁ near −3.5 and a small ε₂.", "From 1.60 eV to 2.85 eV, ε₁ is negative for one polarisation and positive for another, and that is the widest of several such stretches. But to count as hyperbolic it has to be larger in size than ε₂ in both, and no such range is 0.05 eV wide. Within that stretch it comes nearest at 1.80 eV, where ε is −0.27 + 28i along a, −3.6 + 19i along b and 4.3 + 19i along c."]}, "run_times": {"this_property": ["r²SCAN single point with independent-particle optics (16 atoms, 200 k-points, 100-point k-mesh for the optics, 278 bands, k·p interpolation between the k-points): 78 s on 16 vCPUs (AMD EPYC)."]}}